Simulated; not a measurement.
{"material": "amorphous Si₀.₉Lu₀.₁O₁.₉₅ on GaN", "family": "amorphous insulators on GaN and silicon carbide", "design": {"channel": "GaN", "host": "Si", "guest": "Lu", "share": 0.1, "nitrogen": 0}, "what": "one periodic stack of amorphous Si₀.₉Lu₀.₁O₁.₉₅ and GaN(0001), with two interfaces", "formula": "Ga120Lu4H18N120O87Si36", "method": "Quenched from the melt with the learned potential PET-MAD, and partly relaxed in r²SCAN with the channel's inner planes held. The barriers use this stack's line-up, HSE06 edges for the channel, and dielectric-dependent PBE0 edges for the vibrating glass. The channel is two mirrored halves, whose backs are capped with hydrogen and face each other across a gap.", "check_against_measurements": {"summary": "Barriers for holes were compared with 18 photoemission values from three groups, mostly of simple oxides on GaN. A change of insulator within one group's values was 0.63 eV off, against 1.03 eV for predicting no change, but among the metal oxides alone it was hardly better than predicting no change. Barriers for electrons failed the same check (1.6 eV off, no better than no change), and oxynitrides, the interface's own dipole and the other properties are unchecked.", "properties": {"barrier for holes": {"bar": "missed, with an error in a change of 0.63 eV, where 0.5 was allowed and predicting no change gives 1.03", "least_change_taken_as_resolved": "0.65 eV"}}, "failed": {"barrier for electrons": "an error in a change of 1.63 eV, against a bar of 0.50 and 1.60 for predicting no change"}}, "known_limit": "Against 12 measured cases on GaN and SiC, ten of this method's conduction edges were within about 0.8 eV, as often high as low. MgO's was about 3 eV too low, and that of an oxide of Al and Ti 1.5 eV too high. So a change in the barrier for electrons between insulators was no better than predicting none.", "caveats": ["By our own rule, a cell is partly crystallised if its cations' strongest Bragg peak is over half a perfect crystal's. Glassy ones have 0.15 to 0.4 of it, and some lie between.", "The hybrid's gaps of these glasses can miss those of real films by about 2 eV either way. Silica's is 9.9 eV against a measured 8.9 (Afanas'ev and Stesmans, 2000), and MgO's barriers on GaN are 2.3 eV for holes and 0.1 for electrons, against a measured 1.2 and 2.8 (Supardan and colleagues, 2019)."], "against_photoemission": "This very pair wasn't compared. In the check's SiO₂ on GaN, the barrier for holes is within 0.1 eV of the median of 2 series of measurements (whose values span 1.2 eV). This design may miss by another amount.", "quench_ps": 13.8, "partly_crystallised": false, "strongest_bragg_peak_of_the_cations": 0.207, "barriers_ev": {"electrons": 3.356, "holes": 2.393}, "r2scan_gap_at_one_k_point_ev": 2.138, "largest_force_left_ev_angstrom": 0.076, "structure_from_learned_potential": {"lattice_angstrom": [[9.567, 5.524, 0.0], [-9.567, 5.524, 0.0], [0.0, 0.0, 47.328]], "sites_fractional": [["Ga", 0.9995, 0.5005, 0.5929], ["Ga", 0.1645, 0.8314, 0.5912], ["Ga", 0.9985, 0.997, 0.5918], ["Ga", 0.1674, 0.3349, 0.5949], ["Ga", 0.3323, 0.6642, 0.5907], ["Ga", 0.3375, 0.164, 0.5936], ["Ga", 0.4902, 0.4894, 0.5931], ["Ga", 0.6646, 0.8358, 0.596], ["Ga", 0.4966, 0.9949, 0.5948], ["Ga", 0.6681, 0.3378, 0.5904], ["Ga", 0.8325, 0.6651, 0.5905], ["Ga", 0.8371, 0.1693, 0.5869], ["N", 0.1646, 0.6654, 0.5787], ["N", 0.3341, 0.9992, 0.5795], ["N", 0.1697, 0.1656, 0.5813], ["N", 0.3294, 0.4951, 0.578], ["N", 0.5006, 0.834, 0.5795], ["N", 0.4974, 0.3281, 0.5782], ["N", 0.6609, 0.6641, 0.5822], ["N", 0.8314, 0.9993, 0.5793], ["N", 0.6655, 0.1651, 0.5807], ["N", 0.8353, 0.5019, 0.577], ["N", 0.9971, 0.8307, 0.5771], ["N", 0.0016, 0.336, 0.5784], ["Ga", 0.1661, 0.6664, 0.5378], ["Ga", 0.3336, 0.0003, 0.5382], ["Ga", 0.1678, 0.1672, 0.539], ["Ga", 0.3324, 0.4988, 0.5377], ["Ga", 0.5003, 0.8337, 0.5384], ["Ga", 0.4989, 0.3326, 0.5376], ["Ga", 0.6652, 0.6664, 0.539], ["Ga", 0.8328, 0.9982, 0.5376], ["Ga", 0.665, 0.166, 0.5379], ["Ga", 0.8345, 0.5008, 0.537], ["Ga", 0.9999, 0.8328, 0.537], ["Ga", 0.0021, 0.3355, 0.5373], ["N", 0.0, 0.5, 0.5244], ["N", 0.1667, 0.8333, 0.5244], ["N", 0.0, 0.0, 0.5244], ["N", 0.1667, 0.3333, 0.5244], ["N", 0.3333, 0.6667, 0.5244], ["N", 0.3333, 0.1667, 0.5244], ["N", 0.5, 0.5, 0.5244], ["N", 0.6667, 0.8333, 0.5244], ["N", 0.5, 0.0, 0.5244], ["N", 0.6667, 0.3333, 0.5244], ["N", 0.8333, 0.6667, 0.5244], ["N", 0.8333, 0.1667, 0.5244], ["Ga", 0.0, 0.5, 0.4831], ["Ga", 0.1667, 0.8333, 0.4831], ["Ga", 0.0, 0.0, 0.4831], ["Ga", 0.1667, 0.3333, 0.4831], ["Ga", 0.3333, 0.6667, 0.4831], ["Ga", 0.3333, 0.1667, 0.4831], ["Ga", 0.5, 0.5, 0.4831], ["Ga", 0.6667, 0.8333, 0.4831], ["Ga", 0.5, 0.0, 0.4831], ["Ga", 0.6667, 0.3333, 0.4831], ["Ga", 0.8333, 0.6667, 0.4831], ["Ga", 0.8333, 0.1667, 0.4831], ["N", 0.1667, 0.6667, 0.4696], ["N", 0.3333, 1.0, 0.4696], ["N", 0.1667, 0.1667, 0.4696], ["N", 0.3333, 0.5, 0.4696], ["N", 0.5, 0.8333, 0.4696], ["N", 0.5, 0.3333, 0.4696], ["N", 0.6667, 0.6667, 0.4696], ["N", 0.8333, 1.0, 0.4696], ["N", 0.6667, 0.1667, 0.4696], ["N", 0.8333, 0.5, 0.4696], ["N", 0.0, 0.8333, 0.4696], ["N", 1.0, 0.3333, 0.4696], ["Ga", 0.1667, 0.6667, 0.4282], ["Ga", 0.3333, 1.0, 0.4282], ["Ga", 0.1667, 0.1667, 0.4282], ["Ga", 0.3333, 0.5, 0.4282], ["Ga", 0.5, 0.8333, 0.4282], ["Ga", 0.5, 0.3333, 0.4282], ["Ga", 0.6667, 0.6667, 0.4282], ["Ga", 0.8333, 1.0, 0.4282], ["Ga", 0.6667, 0.1667, 0.4282], ["Ga", 0.8333, 0.5, 0.4282], ["Ga", 0.0, 0.8333, 0.4282], ["Ga", 1.0, 0.3333, 0.4282], ["N", 0.0, 0.5, 0.4147], ["N", 0.1667, 0.8333, 0.4147], ["N", 0.0, 0.0, 0.4147], ["N", 0.1667, 0.3333, 0.4147], ["N", 0.3333, 0.6667, 0.4147], ["N", 0.3333, 0.1667, 0.4147], ["N", 0.5, 0.5, 0.4147], ["N", 0.6667, 0.8333, 0.4147], ["N", 0.5, 0.0, 0.4147], ["N", 0.6667, 0.3333, 0.4147], ["N", 0.8333, 0.6667, 0.4147], ["N", 0.8333, 0.1667, 0.4147], ["Ga", 0.0, 0.5, 0.3733], ["Ga", 0.1667, 0.8333, 0.3733], ["Ga", 0.0, 0.0, 0.3733], ["Ga", 0.1667, 0.3333, 0.3733], ["Ga", 0.3333, 0.6667, 0.3733], ["Ga", 0.3333, 0.1667, 0.3733], ["Ga", 0.5, 0.5, 0.3733], ["Ga", 0.6667, 0.8333, 0.3733], ["Ga", 0.5, 0.0, 0.3733], ["Ga", 0.6667, 0.3333, 0.3733], ["Ga", 0.8333, 0.6667, 0.3733], ["Ga", 0.8333, 0.1667, 0.3733], ["N", 0.1667, 0.6667, 0.3598], ["N", 0.3333, 1.0, 0.3598], ["N", 0.1667, 0.1667, 0.3598], ["N", 0.3333, 0.5, 0.3598], ["N", 0.5, 0.8333, 0.3598], ["N", 0.5, 0.3333, 0.3598], ["N", 0.6667, 0.6667, 0.3598], ["N", 0.8333, 1.0, 0.3598], ["N", 0.6667, 0.1667, 0.3598], ["N", 0.8333, 0.5, 0.3598], ["N", 0.0, 0.8333, 0.3598], ["N", 1.0, 0.3333, 0.3598], ["H", 0.3333, 1.0, 0.3383], ["H", 0.1667, 0.1667, 0.3383], ["H", 0.3333, 0.5, 0.3383], ["H", 0.5, 0.8333, 0.3383], ["H", 0.6667, 0.6667, 0.3383], ["H", 0.6667, 0.1667, 0.3383], ["H", 0.8333, 0.5, 0.3383], ["H", 0.0, 0.8333, 0.3383], ["H", 1.0, 0.3333, 0.3383], ["Ga", 0.0056, 0.5071, 0.9998], ["Ga", 0.1682, 0.8357, 0.0035], ["Ga", 0.9995, 0.0007, 0.0003], ["Ga", 0.1641, 0.3345, 0.0023], ["Ga", 0.3406, 0.6731, 0.9983], ["Ga", 0.3315, 0.1672, 0.0045], ["Ga", 0.4935, 0.4925, 0.9987], ["Ga", 0.667, 0.8331, 0.9999], ["Ga", 0.4987, 0.0063, 1.0], ["Ga", 0.6715, 0.3391, 0.9986], ["Ga", 0.8405, 0.6677, 0.9982], ["Ga", 0.8322, 0.1642, 0.9977], ["N", 0.1761, 0.6724, 0.0143], ["N", 0.3322, 0.0012, 0.0157], ["N", 0.1634, 0.1654, 0.0155], ["N", 0.334, 0.5045, 0.0136], ["N", 0.505, 0.8413, 0.0131], ["N", 0.5023, 0.3327, 0.0141], ["N", 0.6661, 0.6629, 0.0105], ["N", 0.8314, 0.9991, 0.0139], ["N", 0.6692, 0.1703, 0.012], ["N", 0.8378, 0.5033, 0.0139], ["N", 0.0013, 0.8361, 0.0144], ["N", 0.9954, 0.3341, 0.0125], ["Ga", 0.1684, 0.6668, 0.0551], ["Ga", 0.3334, 0.9998, 0.0562], ["Ga", 0.1653, 0.1658, 0.0559], ["Ga", 0.334, 0.5014, 0.0546], ["Ga", 0.5005, 0.8344, 0.0545], ["Ga", 0.5016, 0.3341, 0.055], ["Ga", 0.667, 0.6658, 0.0536], ["Ga", 0.833, 0.0002, 0.0547], ["Ga", 0.6677, 0.1678, 0.0538], ["Ga", 0.8341, 0.5006, 0.0545], ["Ga", 0.9996, 0.8337, 0.0551], ["Ga", 0.9983, 0.3332, 0.0543], ["N", 0.0, 0.5, 0.0684], ["N", 0.1667, 0.8333, 0.0684], ["N", 0.0, 0.0, 0.0684], ["N", 0.1667, 0.3333, 0.0684], ["N", 0.3333, 0.6667, 0.0684], ["N", 0.3333, 0.1667, 0.0684], ["N", 0.5, 0.5, 0.0684], ["N", 0.6667, 0.8333, 0.0684], ["N", 0.5, 0.0, 0.0684], ["N", 0.6667, 0.3333, 0.0684], ["N", 0.8333, 0.6667, 0.0684], ["N", 0.8333, 0.1667, 0.0684], ["Ga", 0.0, 0.5, 0.1098], ["Ga", 0.1667, 0.8333, 0.1098], ["Ga", 0.0, 0.0, 0.1098], ["Ga", 0.1667, 0.3333, 0.1098], ["Ga", 0.3333, 0.6667, 0.1098], ["Ga", 0.3333, 0.1667, 0.1098], ["Ga", 0.5, 0.5, 0.1098], ["Ga", 0.6667, 0.8333, 0.1098], ["Ga", 0.5, 0.0, 0.1098], ["Ga", 0.6667, 0.3333, 0.1098], ["Ga", 0.8333, 0.6667, 0.1098], ["Ga", 0.8333, 0.1667, 0.1098], ["N", 0.1667, 0.6667, 0.1233], ["N", 0.3333, 1.0, 0.1233], ["N", 0.1667, 0.1667, 0.1233], ["N", 0.3333, 0.5, 0.1233], ["N", 0.5, 0.8333, 0.1233], ["N", 0.5, 0.3333, 0.1233], ["N", 0.6667, 0.6667, 0.1233], ["N", 0.8333, 1.0, 0.1233], ["N", 0.6667, 0.1667, 0.1233], ["N", 0.8333, 0.5, 0.1233], ["N", 0.0, 0.8333, 0.1233], ["N", 1.0, 0.3333, 0.1233], ["Ga", 0.1667, 0.6667, 0.1646], ["Ga", 0.3333, 1.0, 0.1646], ["Ga", 0.1667, 0.1667, 0.1646], ["Ga", 0.3333, 0.5, 0.1646], ["Ga", 0.5, 0.8333, 0.1646], ["Ga", 0.5, 0.3333, 0.1646], ["Ga", 0.6667, 0.6667, 0.1646], ["Ga", 0.8333, 1.0, 0.1646], ["Ga", 0.6667, 0.1667, 0.1646], ["Ga", 0.8333, 0.5, 0.1646], ["Ga", 0.0, 0.8333, 0.1646], ["Ga", 1.0, 0.3333, 0.1646], ["N", 0.0, 0.5, 0.1782], ["N", 0.1667, 0.8333, 0.1782], ["N", 0.0, 0.0, 0.1782], ["N", 0.1667, 0.3333, 0.1782], ["N", 0.3333, 0.6667, 0.1782], ["N", 0.3333, 0.1667, 0.1782], ["N", 0.5, 0.5, 0.1782], ["N", 0.6667, 0.8333, 0.1782], ["N", 0.5, 0.0, 0.1782], ["N", 0.6667, 0.3333, 0.1782], ["N", 0.8333, 0.6667, 0.1782], ["N", 0.8333, 0.1667, 0.1782], ["Ga", 0.0, 0.5, 0.2195], ["Ga", 0.1667, 0.8333, 0.2195], ["Ga", 0.0, 0.0, 0.2195], ["Ga", 0.1667, 0.3333, 0.2195], ["Ga", 0.3333, 0.6667, 0.2195], ["Ga", 0.3333, 0.1667, 0.2195], ["Ga", 0.5, 0.5, 0.2195], ["Ga", 0.6667, 0.8333, 0.2195], ["Ga", 0.5, 0.0, 0.2195], ["Ga", 0.6667, 0.3333, 0.2195], ["Ga", 0.8333, 0.6667, 0.2195], ["Ga", 0.8333, 0.1667, 0.2195], ["N", 0.1667, 0.6667, 0.233], ["N", 0.3333, 1.0, 0.233], ["N", 0.1667, 0.1667, 0.233], ["N", 0.3333, 0.5, 0.233], ["N", 0.5, 0.8333, 0.233], ["N", 0.5, 0.3333, 0.233], ["N", 0.6667, 0.6667, 0.233], ["N", 0.8333, 1.0, 0.233], ["N", 0.6667, 0.1667, 0.233], ["N", 0.8333, 0.5, 0.233], ["N", 0.0, 0.8333, 0.233], ["N", 1.0, 0.3333, 0.233], ["H", 0.3333, 1.0, 0.2546], ["H", 0.1667, 0.1667, 0.2546], ["H", 0.3333, 0.5, 0.2546], ["H", 0.5, 0.8333, 0.2546], ["H", 0.6667, 0.6667, 0.2546], ["H", 0.6667, 0.1667, 0.2546], ["H", 0.8333, 0.5, 0.2546], ["H", 0.0, 0.8333, 0.2546], ["H", 1.0, 0.3333, 0.2546], ["O", 0.235, 0.7036, 0.6719], ["O", 0.5747, 0.0384, 0.7362], ["O", 0.292, 0.145, 0.9636], ["O", 0.6339, 0.9572, 0.6869], ["O", 0.1379, 0.281, 0.8731], ["O", 0.3455, 0.3678, 0.7864], ["Si", 0.4194, 0.6258, 0.8848], ["O", 0.5585, 0.6609, 0.7859], ["O", 0.4405, 0.4275, 0.9625], ["Si", 0.6692, 0.9846, 0.7204], ["Si", 0.9, 0.6452, 0.8978], ["O", 0.3845, 0.1673, 0.6374], ["Si", 0.871, 0.9062, 0.8868], ["O", 0.0019, 0.2327, 0.6826], ["O", 0.8253, 0.1079, 0.7253], ["O", 0.3108, 0.6271, 0.6272], ["Si", 0.3141, 0.0129, 0.9502], ["O", 0.4678, 0.6988, 0.8519], ["O", 0.3173, 0.9663, 0.68], ["O", 0.9097, 0.7968, 0.8998], ["Si", 0.1448, 0.6806, 0.8016], ["O", 0.3146, 0.0312, 0.9166], ["O", 0.7041, 0.1476, 0.8076], ["Si", 0.4773, 0.5005, 0.7704], ["O", 0.9548, 0.4804, 0.6305], ["O", 0.5132, 0.3784, 0.6765], ["O", 0.3764, 0.8874, 0.8477], ["O", 0.8638, 0.7541, 0.7201], ["O", 0.1775, 0.2004, 0.8253], ["Si", 0.7129, 0.4319, 0.7487], ["O", 0.1808, 0.8548, 0.9605], ["O", 0.5278, 0.1338, 0.8801], ["O", 0.9121, 0.602, 0.8656], ["O", 0.8675, 0.6637, 0.632], ["O", 0.7902, 0.3929, 0.8267], ["Si", 0.2942, 0.209, 0.8035], ["O", 0.679, 0.3969, 0.6266], ["O", 0.1993, 0.0825, 0.7816], ["O", 0.3998, 0.7081, 0.9613], ["O", 0.005, 0.8454, 0.6743], ["O", 0.6587, 0.8749, 0.6329], ["Si", 0.9748, 0.7189, 0.7345], ["O", 0.5441, 0.9237, 0.9227], ["Si", 0.1368, 0.311, 0.6623], ["Si", 0.3917, 0.3108, 0.6529], ["O", 0.0885, 0.2912, 0.6297], ["O", 0.9559, 0.9363, 0.6278], ["O", 0.8448, 0.9962, 0.913], ["Si", 0.7699, 0.0671, 0.8273], ["O", 0.239, 0.2442, 0.6669], ["Si", 0.9843, 0.1659, 0.7141], ["O", 0.3551, 0.816, 0.7191], ["Si", 0.3178, 0.6273, 0.6605], ["O", 0.3292, 0.9863, 0.7539], ["Si", 0.2851, 0.3133, 0.8866], ["Si", 0.8025, 0.3142, 0.7983], ["O", 0.0989, 0.7466, 0.7126], ["Si", 0.2947, 0.2993, 0.9524], ["Si", 0.9016, 0.8671, 0.6954], ["Si", 0.0388, 0.6896, 0.9497], ["O", 0.7139, 0.3327, 0.7731], ["O", 0.1615, 0.2992, 0.9652], ["Si", 0.5131, 0.7332, 0.7592], ["O", 0.7319, 0.8283, 0.8693], ["Lu", 0.6624, 0.7392, 0.8303], ["O", 0.8164, 0.1169, 0.9595], ["Si", 0.6311, 0.8375, 0.6659], ["O", 0.6783, 0.8418, 0.9572], ["Si", 0.5218, 0.7883, 0.9387], ["Si", 0.8555, 0.5617, 0.8331], ["Si", 0.1945, 0.9375, 0.7744], ["Si", 0.3296, 0.7291, 0.8514], ["Si", 0.6905, 0.372, 0.9282], ["O", 0.4034, 0.5659, 0.7489], ["O", 0.9512, 0.3408, 0.7888], ["O", 0.1424, 0.8449, 0.6289], ["O", 0.0599, 0.5693, 0.9636], ["O", 0.788, 0.4607, 0.6749], ["O", 0.6516, 0.346, 0.7198], ["O", 0.7583, 0.2853, 0.9159], ["O", 0.4421, 0.8219, 0.7701], ["O", 0.63, 0.8327, 0.7363], ["O", 0.7586, 0.8207, 0.6786], ["Lu", 0.5106, 0.0907, 0.8371], ["O", 0.7453, 0.9315, 0.811], ["O", 0.343, 0.2118, 0.8759], ["O", 0.4732, 0.9887, 0.6331], ["O", 0.1574, 0.6107, 0.7729], ["O", 0.2224, 0.639, 0.8264], ["O", 0.745, 0.6097, 0.8261], ["O", 0.9986, 0.0143, 0.8659], ["O", 0.4547, 0.0344, 0.964], ["O", 0.2327, 0.4706, 0.6726], ["O", 0.4798, 0.6992, 0.671], ["O", 0.3972, 0.4726, 0.8792], ["Si", 0.4216, 0.918, 0.7459], ["O", 0.09, 0.2787, 0.7359], ["Si", 0.8363, 0.9903, 0.9482], ["O", 0.9873, 0.6313, 0.8116], ["Si", 0.827, 0.4964, 0.6418], ["O", 0.9606, 0.9779, 0.9622], ["O", 0.5958, 0.4751, 0.758], ["O", 0.4097, 0.4136, 0.6274], ["O", 0.9058, 0.6933, 0.9621], ["O", 0.522, 0.2932, 0.9199], ["Si", 0.2461, 0.8112, 0.6954], ["Lu", 0.1388, 0.4135, 0.7693], ["Lu", 0.6883, 0.0911, 0.8998], ["O", 0.8727, 0.5594, 0.7451], ["O", 0.9885, 0.0215, 0.7088], ["O", 0.9333, 0.1734, 0.835], ["O", 0.0384, 0.6762, 0.9159], ["O", 0.6992, 0.3875, 0.962], ["O", 0.7595, 0.5245, 0.9123], ["O", 0.264, 0.2823, 0.9195], ["Si", 0.4351, 0.0662, 0.6568], ["O", 0.68, 0.0496, 0.8553], ["O", 0.5725, 0.1835, 0.674], ["Si", 0.0005, 0.8306, 0.6409], ["O", 0.0477, 0.8292, 0.76], ["Si", 0.6325, 0.3412, 0.6861], ["Si", 0.0591, 0.1619, 0.8494], ["Si", 0.4275, 0.1683, 0.8984], ["O", 0.4209, 0.1967, 0.8153], ["O", 0.2846, 0.6508, 0.8826], ["O", 0.2177, 0.8528, 0.7998], ["O", 0.5072, 0.6791, 0.9134]]}, "structure_after_r2scan": {"lattice_angstrom": [[9.567, 5.524, 0.0], [-9.567, 5.524, 0.0], [0.0, 0.0, 47.328]], "sites_fractional": [["Ga", 0.9999, 0.5011, 0.593], ["Ga", 0.1645, 0.8326, 0.5916], ["Ga", 0.9985, 0.9979, 0.5919], ["Ga", 0.1673, 0.3357, 0.5949], ["Ga", 0.332, 0.6647, 0.591], ["Ga", 0.3376, 0.1651, 0.5937], ["Ga", 0.4904, 0.4901, 0.5934], ["Ga", 0.6645, 0.8363, 0.596], ["Ga", 0.4966, 0.9956, 0.5951], ["Ga", 0.6683, 0.3388, 0.5905], ["Ga", 0.8328, 0.6659, 0.5905], ["Ga", 0.8374, 0.1699, 0.5879], ["N", 0.1647, 0.6666, 0.5789], ["N", 0.3342, 1.0, 0.5796], ["N", 0.1696, 0.1663, 0.5812], ["N", 0.3302, 0.496, 0.5781], ["N", 0.5001, 0.8345, 0.5797], ["N", 0.4976, 0.329, 0.5783], ["N", 0.6612, 0.6648, 0.5822], ["N", 0.8313, 1.0, 0.5794], ["N", 0.6657, 0.1659, 0.5809], ["N", 0.8356, 0.5028, 0.5771], ["N", 0.9972, 0.8315, 0.5772], ["N", 0.0015, 0.3365, 0.5785], ["Ga", 0.166, 0.6666, 0.538], ["Ga", 0.3336, 0.0004, 0.5383], ["Ga", 0.1679, 0.1674, 0.539], ["Ga", 0.3325, 0.4989, 0.5378], ["Ga", 0.5002, 0.8338, 0.5386], ["Ga", 0.4989, 0.3327, 0.5376], ["Ga", 0.6651, 0.6664, 0.539], ["Ga", 0.8327, 0.9985, 0.5378], ["Ga", 0.6651, 0.166, 0.5381], ["Ga", 0.8346, 0.501, 0.537], ["Ga", 0.9999, 0.8328, 0.5371], ["Ga", 0.0019, 0.3354, 0.5375], ["N", 0.0, 0.5, 0.5244], ["N", 0.1667, 0.8333, 0.5244], ["N", 0.0, 0.0, 0.5244], ["N", 0.1667, 0.3333, 0.5244], ["N", 0.3333, 0.6667, 0.5244], ["N", 0.3333, 0.1667, 0.5244], ["N", 0.5, 0.5, 0.5244], ["N", 0.6667, 0.8333, 0.5244], ["N", 0.5, 0.0, 0.5244], ["N", 0.6667, 0.3333, 0.5244], ["N", 0.8333, 0.6667, 0.5244], ["N", 0.8333, 0.1667, 0.5244], ["Ga", 0.0, 0.5, 0.4831], ["Ga", 0.1667, 0.8333, 0.4831], ["Ga", 0.0, 0.0, 0.4831], ["Ga", 0.1667, 0.3333, 0.4831], ["Ga", 0.3333, 0.6667, 0.4831], ["Ga", 0.3333, 0.1667, 0.4831], ["Ga", 0.5, 0.5, 0.4831], ["Ga", 0.6667, 0.8333, 0.4831], ["Ga", 0.5, 0.0, 0.4831], ["Ga", 0.6667, 0.3333, 0.4831], ["Ga", 0.8333, 0.6667, 0.4831], ["Ga", 0.8333, 0.1667, 0.4831], ["N", 0.1667, 0.6667, 0.4696], ["N", 0.3333, 1.0, 0.4696], ["N", 0.1667, 0.1667, 0.4696], ["N", 0.3333, 0.5, 0.4696], ["N", 0.5, 0.8333, 0.4696], ["N", 0.5, 0.3333, 0.4696], ["N", 0.6667, 0.6667, 0.4696], ["N", 0.8333, 1.0, 0.4696], ["N", 0.6667, 0.1667, 0.4696], ["N", 0.8333, 0.5, 0.4696], ["N", 0.0, 0.8333, 0.4696], ["N", 1.0, 0.3333, 0.4696], ["Ga", 0.1667, 0.6667, 0.4282], ["Ga", 0.3333, 1.0, 0.4282], ["Ga", 0.1667, 0.1667, 0.4282], ["Ga", 0.3333, 0.5, 0.4282], ["Ga", 0.5, 0.8333, 0.4282], ["Ga", 0.5, 0.3333, 0.4282], ["Ga", 0.6667, 0.6667, 0.4282], ["Ga", 0.8333, 1.0, 0.4282], ["Ga", 0.6667, 0.1667, 0.4282], ["Ga", 0.8333, 0.5, 0.4282], ["Ga", 0.0, 0.8333, 0.4282], ["Ga", 1.0, 0.3333, 0.4282], ["N", 0.0, 0.5, 0.4147], ["N", 0.1667, 0.8333, 0.4147], ["N", 0.0, 0.0, 0.4147], ["N", 0.1667, 0.3333, 0.4147], ["N", 0.3333, 0.6667, 0.4147], ["N", 0.3333, 0.1667, 0.4147], ["N", 0.5, 0.5, 0.4147], ["N", 0.6667, 0.8333, 0.4147], ["N", 0.5, 0.0, 0.4147], ["N", 0.6667, 0.3333, 0.4147], ["N", 0.8333, 0.6667, 0.4147], ["N", 0.8333, 0.1667, 0.4147], ["Ga", 0.0, 0.5, 0.3733], ["Ga", 0.1667, 0.8333, 0.3733], ["Ga", 0.0, 0.0, 0.3733], ["Ga", 0.1667, 0.3333, 0.3733], ["Ga", 0.3333, 0.6667, 0.3733], ["Ga", 0.3333, 0.1667, 0.3733], ["Ga", 0.5, 0.5, 0.3733], ["Ga", 0.6667, 0.8333, 0.3733], ["Ga", 0.5, 0.0, 0.3733], ["Ga", 0.6667, 0.3333, 0.3733], ["Ga", 0.8333, 0.6667, 0.3733], ["Ga", 0.8333, 0.1667, 0.3733], ["N", 0.1667, 0.6667, 0.3598], ["N", 0.3333, 1.0, 0.3598], ["N", 0.1667, 0.1667, 0.3598], ["N", 0.3333, 0.5, 0.3598], ["N", 0.5, 0.8333, 0.3598], ["N", 0.5, 0.3333, 0.3598], ["N", 0.6667, 0.6667, 0.3598], ["N", 0.8333, 1.0, 0.3598], ["N", 0.6667, 0.1667, 0.3598], ["N", 0.8333, 0.5, 0.3598], ["N", 0.0, 0.8333, 0.3598], ["N", 1.0, 0.3333, 0.3598], ["H", 0.3333, 1.0, 0.3383], ["H", 0.1667, 0.1667, 0.3383], ["H", 0.3333, 0.5, 0.3383], ["H", 0.5, 0.8333, 0.3383], ["H", 0.6667, 0.6667, 0.3383], ["H", 0.6667, 0.1667, 0.3383], ["H", 0.8333, 0.5, 0.3383], ["H", 0.0, 0.8333, 0.3383], ["H", 1.0, 0.3333, 0.3383], ["Ga", 0.0063, 0.5075, 0.9999], ["Ga", 0.1686, 0.8359, 0.0034], ["Ga", 0.0005, 0.001, 0.0004], ["Ga", 0.1647, 0.3349, 0.0022], ["Ga", 0.3421, 0.674, 0.9982], ["Ga", 0.332, 0.1674, 0.0043], ["Ga", 0.4937, 0.4921, 0.9986], ["Ga", 0.6678, 0.8337, 0.0], ["Ga", 0.499, 0.0068, 0.0001], ["Ga", 0.6723, 0.3398, 0.9989], ["Ga", 0.8411, 0.6679, 0.9984], ["Ga", 0.8331, 0.1644, 0.9977], ["N", 0.1774, 0.6734, 0.0142], ["N", 0.3323, 0.0015, 0.0157], ["N", 0.1644, 0.1661, 0.0155], ["N", 0.3347, 0.5052, 0.0134], ["N", 0.5061, 0.842, 0.0131], ["N", 0.5028, 0.3327, 0.0141], ["N", 0.6666, 0.6632, 0.0104], ["N", 0.8324, 0.9993, 0.0139], ["N", 0.67, 0.1705, 0.012], ["N", 0.8387, 0.5038, 0.0141], ["N", 0.0021, 0.8363, 0.0144], ["N", 0.9961, 0.3344, 0.0125], ["Ga", 0.1686, 0.6671, 0.055], ["Ga", 0.3334, 0.9998, 0.0562], ["Ga", 0.1655, 0.1659, 0.0558], ["Ga", 0.334, 0.5015, 0.0545], ["Ga", 0.5006, 0.8345, 0.0544], ["Ga", 0.5016, 0.3341, 0.055], ["Ga", 0.6669, 0.6658, 0.0536], ["Ga", 0.8331, 0.0003, 0.0547], ["Ga", 0.6678, 0.1677, 0.0538], ["Ga", 0.8342, 0.5007, 0.0546], ["Ga", 0.9997, 0.8337, 0.0551], ["Ga", 0.9984, 0.3332, 0.0543], ["N", 0.0, 0.5, 0.0684], ["N", 0.1667, 0.8333, 0.0684], ["N", 0.0, 0.0, 0.0684], ["N", 0.1667, 0.3333, 0.0684], ["N", 0.3333, 0.6667, 0.0684], ["N", 0.3333, 0.1667, 0.0684], ["N", 0.5, 0.5, 0.0684], ["N", 0.6667, 0.8333, 0.0684], ["N", 0.5, 0.0, 0.0684], ["N", 0.6667, 0.3333, 0.0684], ["N", 0.8333, 0.6667, 0.0684], ["N", 0.8333, 0.1667, 0.0684], ["Ga", 0.0, 0.5, 0.1098], ["Ga", 0.1667, 0.8333, 0.1098], ["Ga", 0.0, 0.0, 0.1098], ["Ga", 0.1667, 0.3333, 0.1098], ["Ga", 0.3333, 0.6667, 0.1098], ["Ga", 0.3333, 0.1667, 0.1098], ["Ga", 0.5, 0.5, 0.1098], ["Ga", 0.6667, 0.8333, 0.1098], ["Ga", 0.5, 0.0, 0.1098], ["Ga", 0.6667, 0.3333, 0.1098], ["Ga", 0.8333, 0.6667, 0.1098], ["Ga", 0.8333, 0.1667, 0.1098], ["N", 0.1667, 0.6667, 0.1233], ["N", 0.3333, 1.0, 0.1233], ["N", 0.1667, 0.1667, 0.1233], ["N", 0.3333, 0.5, 0.1233], ["N", 0.5, 0.8333, 0.1233], ["N", 0.5, 0.3333, 0.1233], ["N", 0.6667, 0.6667, 0.1233], ["N", 0.8333, 1.0, 0.1233], ["N", 0.6667, 0.1667, 0.1233], ["N", 0.8333, 0.5, 0.1233], ["N", 0.0, 0.8333, 0.1233], ["N", 1.0, 0.3333, 0.1233], ["Ga", 0.1667, 0.6667, 0.1646], ["Ga", 0.3333, 1.0, 0.1646], ["Ga", 0.1667, 0.1667, 0.1646], ["Ga", 0.3333, 0.5, 0.1646], ["Ga", 0.5, 0.8333, 0.1646], ["Ga", 0.5, 0.3333, 0.1646], ["Ga", 0.6667, 0.6667, 0.1646], ["Ga", 0.8333, 1.0, 0.1646], ["Ga", 0.6667, 0.1667, 0.1646], ["Ga", 0.8333, 0.5, 0.1646], ["Ga", 0.0, 0.8333, 0.1646], ["Ga", 1.0, 0.3333, 0.1646], ["N", 0.0, 0.5, 0.1782], ["N", 0.1667, 0.8333, 0.1782], ["N", 0.0, 0.0, 0.1782], ["N", 0.1667, 0.3333, 0.1782], ["N", 0.3333, 0.6667, 0.1782], ["N", 0.3333, 0.1667, 0.1782], ["N", 0.5, 0.5, 0.1782], ["N", 0.6667, 0.8333, 0.1782], ["N", 0.5, 0.0, 0.1782], ["N", 0.6667, 0.3333, 0.1782], ["N", 0.8333, 0.6667, 0.1782], ["N", 0.8333, 0.1667, 0.1782], ["Ga", 0.0, 0.5, 0.2195], ["Ga", 0.1667, 0.8333, 0.2195], ["Ga", 0.0, 0.0, 0.2195], ["Ga", 0.1667, 0.3333, 0.2195], ["Ga", 0.3333, 0.6667, 0.2195], ["Ga", 0.3333, 0.1667, 0.2195], ["Ga", 0.5, 0.5, 0.2195], ["Ga", 0.6667, 0.8333, 0.2195], ["Ga", 0.5, 0.0, 0.2195], ["Ga", 0.6667, 0.3333, 0.2195], ["Ga", 0.8333, 0.6667, 0.2195], ["Ga", 0.8333, 0.1667, 0.2195], ["N", 0.1667, 0.6667, 0.233], ["N", 0.3333, 1.0, 0.233], ["N", 0.1667, 0.1667, 0.233], ["N", 0.3333, 0.5, 0.233], ["N", 0.5, 0.8333, 0.233], ["N", 0.5, 0.3333, 0.233], ["N", 0.6667, 0.6667, 0.233], ["N", 0.8333, 1.0, 0.233], ["N", 0.6667, 0.1667, 0.233], ["N", 0.8333, 0.5, 0.233], ["N", 0.0, 0.8333, 0.233], ["N", 1.0, 0.3333, 0.233], ["H", 0.3333, 1.0, 0.2546], ["H", 0.1667, 0.1667, 0.2546], ["H", 0.3333, 0.5, 0.2546], ["H", 0.5, 0.8333, 0.2546], ["H", 0.6667, 0.6667, 0.2546], ["H", 0.6667, 0.1667, 0.2546], ["H", 0.8333, 0.5, 0.2546], ["H", 0.0, 0.8333, 0.2546], ["H", 1.0, 0.3333, 0.2546], ["O", 0.2311, 0.706, 0.6714], ["O", 0.5689, 0.0352, 0.7356], ["O", 0.2905, 0.1429, 0.9636], ["O", 0.636, 0.958, 0.6867], ["O", 0.1444, 0.2839, 0.8725], ["O", 0.354, 0.3703, 0.7864], ["Si", 0.4271, 0.6331, 0.8844], ["O", 0.5657, 0.6629, 0.7856], ["O", 0.4377, 0.4249, 0.9627], ["Si", 0.6689, 0.9875, 0.7202], ["Si", 0.9013, 0.6428, 0.8977], ["O", 0.3843, 0.168, 0.6381], ["Si", 0.8751, 0.9063, 0.8865], ["O", 0.9983, 0.2302, 0.682], ["O", 0.8229, 0.1154, 0.7253], ["O", 0.3034, 0.6215, 0.6271], ["Si", 0.3143, 0.0126, 0.9499], ["O", 0.4739, 0.6931, 0.8506], ["O", 0.3202, 0.9691, 0.6807], ["O", 0.9152, 0.7963, 0.8988], ["Si", 0.1458, 0.6823, 0.8019], ["O", 0.3161, 0.032, 0.9163], ["O", 0.7186, 0.1462, 0.8055], ["Si", 0.4839, 0.5023, 0.7702], ["O", 0.9548, 0.4823, 0.6306], ["O", 0.513, 0.3775, 0.6772], ["O", 0.4083, 0.8982, 0.8431], ["O", 0.8601, 0.7505, 0.7201], ["O", 0.1954, 0.1986, 0.8268], ["Si", 0.7181, 0.4326, 0.7485], ["O", 0.1811, 0.8547, 0.9604], ["O", 0.5308, 0.1306, 0.8803], ["O", 0.9118, 0.5912, 0.8662], ["O", 0.8667, 0.6648, 0.6321], ["O", 0.7884, 0.3809, 0.8272], ["Si", 0.3053, 0.2115, 0.803], ["O", 0.6791, 0.3973, 0.6267], ["O", 0.2055, 0.0863, 0.7813], ["O", 0.404, 0.7109, 0.9612], ["O", 0.0015, 0.8457, 0.6744], ["O", 0.6562, 0.8731, 0.6329], ["Si", 0.9748, 0.7211, 0.7347], ["O", 0.5518, 0.9314, 0.9236], ["Si", 0.1352, 0.3119, 0.6624], ["Si", 0.3923, 0.312, 0.6533], ["O", 0.0882, 0.2911, 0.6297], ["O", 0.9558, 0.9381, 0.628], ["O", 0.8487, 0.9944, 0.9131], ["Si", 0.786, 0.0711, 0.8263], ["O", 0.2401, 0.2488, 0.6674], ["Si", 0.9795, 0.1651, 0.7137], ["O", 0.3524, 0.8091, 0.7189], ["Si", 0.3122, 0.6274, 0.6604], ["O", 0.3238, 0.9756, 0.7545], ["Si", 0.2896, 0.3158, 0.8869], ["Si", 0.8104, 0.3145, 0.7976], ["O", 0.1001, 0.752, 0.7128], ["Si", 0.2923, 0.2968, 0.9523], ["Si", 0.8944, 0.8625, 0.6954], ["Si", 0.0394, 0.6891, 0.9498], ["O", 0.7202, 0.3344, 0.773], ["O", 0.1597, 0.2978, 0.9651], ["Si", 0.5202, 0.7356, 0.759], ["O", 0.735, 0.8274, 0.8693], ["Lu", 0.6712, 0.7374, 0.83], ["O", 0.8212, 0.1181, 0.9595], ["Si", 0.6278, 0.8356, 0.6659], ["O", 0.6814, 0.8441, 0.9575], ["Si", 0.5265, 0.793, 0.9387], ["Si", 0.8556, 0.5509, 0.8338], ["Si", 0.1914, 0.9364, 0.775], ["Si", 0.3465, 0.7387, 0.8493], ["Si", 0.6929, 0.3741, 0.9285], ["O", 0.4107, 0.5681, 0.7485], ["O", 0.9621, 0.3505, 0.7881], ["O", 0.1414, 0.8465, 0.6292], ["O", 0.0602, 0.5688, 0.9637], ["O", 0.7885, 0.463, 0.6749], ["O", 0.6545, 0.3449, 0.7199], ["O", 0.7646, 0.2908, 0.9162], ["O", 0.4454, 0.82, 0.7701], ["O", 0.6364, 0.8376, 0.7363], ["O", 0.7506, 0.8107, 0.6784], ["Lu", 0.5358, 0.1084, 0.8362], ["O", 0.7553, 0.9309, 0.8112], ["O", 0.352, 0.2182, 0.876], ["O", 0.4717, 0.9887, 0.6333], ["O", 0.1632, 0.6211, 0.7725], ["O", 0.2294, 0.6454, 0.8261], ["O", 0.7458, 0.5997, 0.8268], ["O", 0.0028, 0.0172, 0.8661], ["O", 0.4537, 0.0337, 0.9641], ["O", 0.2259, 0.4716, 0.6731], ["O", 0.4741, 0.7001, 0.6709], ["O", 0.3993, 0.477, 0.881], ["Si", 0.4184, 0.9114, 0.7458], ["O", 0.0903, 0.2774, 0.735], ["Si", 0.8394, 0.9905, 0.9482], ["O", 0.986, 0.6176, 0.812], ["Si", 0.8268, 0.4979, 0.6419], ["O", 0.9632, 0.9779, 0.9624], ["O", 0.603, 0.478, 0.7578], ["O", 0.4118, 0.4151, 0.6278], ["O", 0.9071, 0.6931, 0.9623], ["O", 0.5249, 0.2919, 0.9201], ["Si", 0.2461, 0.8125, 0.6956], ["Lu", 0.1456, 0.4235, 0.7671], ["Lu", 0.6969, 0.097, 0.8999], ["O", 0.8776, 0.56, 0.7448], ["O", 0.9762, 0.0168, 0.7088], ["O", 0.952, 0.1761, 0.8316], ["O", 0.0392, 0.6742, 0.916], ["O", 0.7004, 0.3881, 0.9623], ["O", 0.7599, 0.5272, 0.913], ["O", 0.2622, 0.2774, 0.9195], ["Si", 0.4363, 0.0677, 0.6571], ["O", 0.7068, 0.0688, 0.8551], ["O", 0.5755, 0.1848, 0.6739], ["Si", 0.999, 0.8317, 0.6411], ["O", 0.0436, 0.8316, 0.7603], ["Si", 0.6342, 0.3419, 0.6863], ["Si", 0.0703, 0.1635, 0.8487], ["Si", 0.4317, 0.1684, 0.8983], ["O", 0.4354, 0.2018, 0.8135], ["O", 0.3026, 0.673, 0.8817], ["O", 0.2069, 0.8525, 0.8014], ["O", 0.5152, 0.6875, 0.9131]]}, "definitions": "The barrier for holes is the channel's valence edge less the insulator's, and that for electrons is the insulator's conduction edge less the channel's. By our own rule, the glass's valence edge passes over one filled level for every 20 anions, which in oxides usually puts it 0.2 to 0.7 eV under the highest, and with nitrogen can put it further. Its conduction edge passes over up to as many empty levels that are spread over fewer than ten atoms.", "run_times": ["r²SCAN and HSE06 on the channel's crystal (4 atoms): 11 s on 16 vCPUs (Intel Xeon).", "melt, quench and vibrations of the glass with PET-MAD, 6 runs (115 atoms): 2,272 to 2,447 s each on 4 vCPUs (AMD EPYC).", "r²SCAN relaxation of the glass in the DFT code, 6 runs (115 atoms): 280 to 426 s each on 16 vCPUs (AMD EPYC, Intel Xeon).", "levels of the glass in the DFT code, once with HSE06 and twice with dielectric-dependent PBE0, 6 runs (115 atoms): 407 to 612 s each on 16 vCPUs (AMD EPYC, Intel Xeon).", "melt and quench of the insulator on the channel with PET-MAD, 10 runs (295 atoms): 1,513 to 5,399 s each on 16 vCPUs (AMD EPYC).", "r²SCAN relaxation of the stack in the DFT code, 10 runs (385 atoms): 357 to 681 s each on 16 vCPUs (AMD EPYC, Intel Xeon)."]}